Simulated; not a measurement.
{"formula": "P2Te2O9", "space_group": "Cc", "property": "point defect", "of": {"defect": "interstitial O"}, "method": {"name": "HSE06 supercell at one k-point, with the atoms held where r²SCAN left them after a search in PBEsol, and corrected for its size", "program": "VASP 6.6.1, with our DFT code for the band gap and the permittivities, and pydefect 0.10.1 for the correction", "known_error": "This sort of defect wasn't checked systematically, but donors' levels deeper than 0.1 eV were 0.3 eV from measured ones on average, and anion vacancies' 0.5 eV."}, "notes": ["Charges from +2 to −2 were calculated, in a supercell of 78 atoms whose images lie 10.6 Å apart. There, at one mean-value k-point, away from Γ, VASP relaxed 16 defect structures with PBEsol, and then, with r²SCAN, the best at each charge that the defect held. A relaxation stops, often at its first step in the second functional, once it is predicted to gain under 4 meV more in the first or 8 meV in the second, and that gain is counted. One that runs out of steps may have up to 50 meV left. The size correction (after Kumagai and Oba) uses a static permittivity of 12.9 to 19.0 by axis.", "Each charge's spin was chosen at a k-point that splits degenerate levels, and in PBEsol unless another came close there, so a higher one may be the true one. Only its likeliest places were calculated, so a lower one may have been missed. Only the nearest neighbours are listed, so longer bonds may be left out.", "The remaining notes are on the crystal's structure and ground state.", "The gap in r²SCAN is typically 20 to 30% too narrow, by our tests.", "With spin–orbit coupling a gap in r²SCAN is usually too narrow, so it needn't be nearer the real one than the gap without."], "caution": "Some of these results are doubtful; see the notes after them.", "values": {"host_band_gap_eV": 5.07, "stable_charges": [1, 0, -2], "transition_levels": [{"charges": "+1/0", "above_valence_band_eV": 0.83, "below_conduction_band_eV": 4.24}, {"charges": "0/-2", "above_valence_band_eV": 2.64, "below_conduction_band_eV": 2.43}]}, "structure": {"cell": {"a": 5.373, "b": 13.675, "c": 9.606, "beta": 103.4}, "sites": [["P", "4a", 0, 0.0971, 0], ["P", "4a", 0.0588, 0.1832, 0.5913], ["Te", "4a", 0.0252, 0.4697, 0.0574], ["Te", "4a", 0.256, 0.2104, 0.2947], ["O", "4a", 0.0051, 0.2039, 0.9519], ["O", "4a", 0.0103, 0.1909, 0.4268], ["O", "4a", 0.0411, 0.2831, 0.6618], ["O", "4a", 0.0736, 0.0934, 0.1651], ["O", "4a", 0.1932, 0.0352, 0.9415], ["O", "4a", 0.2297, 0.4455, 0.4416], ["O", "4a", 0.3296, 0.1407, 0.6469], ["O", "4a", 0.3566, 0.3842, 0.1314], ["O", "4a", 0.4754, 0.1082, 0.3872]], "relaxed_in": "r²SCAN", "starting_structure": "a measured one from the Crystallography Open Database"}, "ground_state": {"method": "r²SCAN", "program": "our DFT code", "energy_above_hull_meV_per_atom": 0, "magnetic_order": "none"}, "notes_on_the_results": {"notes": ["VASP then ran HSE06 on six of the defect's structures and on the perfect cell, with the atoms held. Those are the states that were stable in r²SCAN or might become so, and the hybrid hasn't tested any other charge. The valence-band top is the perfect cell's highest level, moved by r²SCAN's step from its k-point to the true top, and the gap of 5.1 eV is HSE06's by our DFT code. These values leave out spin–orbit coupling, which narrows the ground state's gap by 0.14 eV.", "As the Fermi level rises through the gap, the defect's charge goes from +1 to 0, then −2. (+1/0) lies 0.83 eV above the valence-band top and 4.24 eV below the conduction-band bottom. (0/−2) lies 2.64 eV above the valence-band top and 2.43 eV below the conduction-band bottom. It takes more than one electron at once (negative U), and there the charge −1 lies 0.34 eV higher.", "Counting from the valence-band top, the study from r²SCAN's energies, in the same gap, has (+1/0) at 0.84 eV; (0/−2) at 2.72 eV.", "At a charge of −2, it has 2 Te at 1.93 to 2.01 Å, and one O atom has moved 1.0 Å away from it. At a charge of 0, it has 1 Te at 1.74 Å. At a charge of +1, with one unpaired electron and 86% of the atoms' spin on one O, it has 1 Te at 1.88 Å.", "In the study in r²SCAN, the last hole at a charge of +1 is bound hardly more deeply, if at all, than one that traps itself in the perfect crystal, which gains 0.86 eV with its self-interaction avoided. So it may belong or pass to the host, and that charge may not be stable. HSE06 often makes so wide a gap too narrow, by a few tenths of an eV or, in the widest, by over 2 eV, so levels may lie further from one edge or both than is given, and one just inside the true gap may be missed."]}, "run_times": {"this_property": ["Our DFT code, r²SCAN single point (26 atoms, 30 k-points): 17 s on 4 vCPUs (AMD EPYC).", "Our DFT code, HSE06 single point with band energies (26 atoms, 20 k-points, bands at 2 k-points): 90 s on 16 vCPUs (AMD EPYC).", "Our DFT code, r²SCAN single point with band energies (26 atoms, 75 k-points, bands at 4 k-points): 15 s on 16 vCPUs (AMD EPYC).", "Our DFT code, r²SCAN DFPT Γ-point phonons, permittivity and Born charges with their ground state (26 atoms, 30 k-points, further k-points of its own for the field's response): 74 s on 16 vCPUs (AMD EPYC).", "pydefect, finite-size charge corrections, 27 runs: 2 to 5 s each on 4 vCPUs, summing to 72 s.", "Its runs, timed or not, include those on the perfect crystal, and the semilocal search for the defect's structures."]}}